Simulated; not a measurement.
{"formula": "Cr4SnGeN2", "space_group": "P-6m2", "property": "electric field gradients and quadrupole couplings", "method": {"name": "r²SCAN", "program": "dft", "known_error": "In our tests on 74 crystals, none a known magnet or with a U, 83 quadrupole couplings lay typically 10% from the measured ones, but small ones can be far off, and in four salts with nearly degenerate d orbitals Fe's Mössbauer splittings were mostly 1.6 to 3 times too large."}, "notes": ["The gradients are for atoms at rest. Vzz is the tensor's principal value of largest size. A coupling is the size of eQVzz/h, for the isotope's tabulated quadrupole moment Q (Stone, IAEA, INDC(NDS)-0833, 2021). A site's number counts its element's sites in the structure's order.", "Spin–orbit coupling is left out, which can move the gradients at and beside Sn. In our tests it moved some heavy elements' by next to nothing, and Bi's in Bi₂Se₃ by over half.", "The gradients are those of the magnetic state, whose order, uneven filling of the orbitals or slight distortion can give a site a gradient or an asymmetry that the structure's symmetry forbids. Where it makes a site's atoms differ, the largest is given. An NQR line leaves out the hyperfine field of that order, which would split it.", "The remaining notes are on the crystal's structure and ground state.", "r²SCAN can give a metal moments that are too large, or that the real one lacks, and can choose the wrong order.", "r²SCAN's large moments on Cr made several metals' volumes over 5% too large in our tests.", "r²SCAN puts the magnetic metals Cr, Fe and Co too low in energy beside many of their compounds, so this crystal's energy above the hull may be too high."], "caution": "Some of these results are doubtful; see the notes after them.", "values": {"sites": {"Cr1": {"Vzz_1e21_V_per_m2": -0.03}, "Cr2": {"Vzz_1e21_V_per_m2": -0.46, "asymmetry": 0.0, "isotope": "53Cr", "quadrupole_coupling_size_MHz": 1.66, "highest_NQR_line_MHz": 0.832}, "Sn": {"Vzz_1e21_V_per_m2": -22.3, "asymmetry": 0.0}, "Ge": {"Vzz_1e21_V_per_m2": -14.8, "asymmetry": 0.0, "isotope": "73Ge", "quadrupole_coupling_size_MHz": 70.3, "highest_NQR_line_MHz": 11.7}, "N": {"Vzz_1e21_V_per_m2": -0.14, "asymmetry": 0.0, "Vzz_axis": "along c", "isotope": "14N", "quadrupole_coupling_size_MHz": 0.069, "highest_NQR_line_MHz": 0.052}}}, "structure": {"cell": {"a": 3.061, "c": 12.484}, "sites": [["Cr", "2g", 0, 0, 0.3441], ["Cr", "2h", "1/3", "2/3", 0.1801], ["Sn", "1a", 0, 0, 0], ["Ge", "1d", "1/3", "2/3", 0.5], ["N", "2i", "2/3", "1/3", 0.2533]], "relaxed_in": "r²SCAN", "starting_structure": "a calculated one from the Open Quantum Materials Database"}, "ground_state": {"method": "r²SCAN", "program": "dft", "energy_above_hull_meV_per_atom": 120, "magnetic_order": "antiferromagnetic"}, "notes_on_the_results": {"notes": ["By Löwdin's projections, N's p orbital along the axis of Vzz holds 1.42 electrons, and the two across it 1.42 each on average. These counts move charge from anions to cations, so they compare only between sites with like neighbours, and to about 0.03 electron. In our tests an imbalance of under 0.2 electron followed the gradient poorly.", "At Cr1, Cr2, Sn and Ge, a coarser mesh of k-points may change the gradient by up to a quarter, or by 0.04 × 10²¹ V/m² where it is small.", "At Cr1 the asymmetry comes out as 0.00, and 53Cr's coupling and highest NQR line as 0.098 and 0.049 MHz. Only Vzz is given as a value, and it shows only that the gradient is near zero, since in a metal so small a one may be mostly the k-mesh's noise."]}, "run_times": {"this_property": ["r²SCAN single point with electric field gradients, 2 runs (8 atoms, spin-polarised): 66 s (5,103 k-points) and 85 s (2,205 k-points) on 16 vCPUs.", "r²SCAN single point (8 atoms, 1,024 k-points, spin-polarised): 42 s on 16 vCPUs (Intel Xeon).", "Together these used 51 vCPU-minutes."]}}